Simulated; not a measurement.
{"formula": "NaLa5Se8", "space_group": "I-4", "property": "band gap", "method": {"name": "HSE06, without phonons or spin–orbit coupling, but for the values that name the coupling", "program": "dft", "known_error": "In our tests on 150 semiconductors to which it gave 1 to 4 eV, HSE06 missed the measured gap by 0.3 eV on average, and was up to about 1 eV too narrow in ionic ones."}, "notes": ["The change that spin–orbit coupling makes to the gap is from HSE06 made self-consistent with it.", "In our tests on 16 gaps under 4 eV, HSE06 with the coupling was 0.2 eV narrower than measured on average, and it can be 1 eV narrower in an ionic crystal."], "structure": {"cell": {"a": 9.046, "c": 9.065}, "sites": [["Na", "2a", 0, 0, 0], ["La", "2c", 0, 0.5, 0.25], ["La", "8g", 0.1294, 0.2522, 0.6291], ["Se", "8g", 0.0736, 0.3246, 0.9522], ["Se", "8g", 0.0755, 0.1791, 0.3095]], "relaxed_in": "r²SCAN+rVV10", "starting_structure": "a calculated one, made by putting other elements into a structure from the Materials Project or the Crystallography Open Database and relaxing it with the learned potential PET-OMat"}, "values": {"band_gap_eV": 2.4, "gap_type": "direct", "valence_top_at": "Γ", "conduction_bottom_at": "Γ", "least_direct_gap_eV": 2.4, "band_gap_with_spin_orbit_eV": 2.23, "least_direct_gap_with_spin_orbit_eV": 2.23}, "ground_state": {"method": "r²SCAN+rVV10", "program": "dft", "energy_above_hull_meV_per_atom": 0, "band_gap_eV": 1.99, "magnetic_order": "none"}, "run_times": {"this_property": ["HSE06 single point with band energies, 2 runs (14 atoms): 38 s (16 k-points, bands at 2 k-points) and 80 s (3×3×3 k-mesh, bands at 4 k-points) on 16 vCPUs (Intel Xeon).", "r²SCAN+SOC single point with band energies (14 atoms, 3×3×3 k-mesh, with a search for the band edges over many further k-points): 18 s on 16 vCPUs (Intel Xeon).", "HSE06+SOC single point (14 atoms, 16 k-points): 3.2 min on 16 vCPUs (Intel Xeon).", "r²SCAN single point, 2 runs (14 atoms): 16 s (3×3×3 k-mesh) and 16 s (96 k-points) on 4 vCPUs (Intel Xeon).", "r²SCAN single point with band energies (14 atoms, 3×3×3 k-mesh, bands at 44 k-points): 23 s on 16 vCPUs (Intel Xeon).", "r²SCAN single point with band energies (14 atoms, 3×3×3 k-mesh, bands at 6 k-points): 23 s on 4 vCPUs (Intel Xeon).", "Together these used 98 vCPU-minutes."]}}